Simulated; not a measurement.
{"formula": "Cu2O", "space_group": "Pn-3m", "property": "point defect", "of": {"defect": "interstitial H"}, "method": {"name": "r²SCAN supercell at one k-point, searched from several starting structures in PBEsol, corrected for its size, and set against HSE06's band edges, with the energies of the states that are stable or nearly so from a larger supercell of 120 atoms", "program": "VASP 6.6.1, with our DFT code for the band edges and the permittivity, and pydefect 0.10.1 for the correction", "known_error": "Hydrogen's levels were 0.07 eV from measured ones on average in eight semiconductors; formation energies were 0.5 eV off for Schottky and Frenkel pairs, nearly all in halides, and a like calculation of neutral oxygen vacancies was 0.8 eV off; those tests had no larger supercell."}, "notes": ["H₂ and O₂ are taken as no richer than at 1000 K and 1 bar, and all else is at 0 K. Steam and hydrogen's other gaseous compounds are counted only as solids at 0 K, so in a crystal that hydrogen reduces easily the true formation energy is higher.", "The remaining notes are on the crystal's structure and ground state.", "r²SCAN binds monovalent Cu in oxides too weakly against divalent Cu and the metal, by about 0.1 eV for each Cu atom in our test against measurement. So it makes Cu₂O unstable against CuO and Cu, though the real one is stable.", "r²SCAN puts Cu's and Ag's filled d levels too high, so such a compound's gap is typically 0.8 to 1.5 eV too narrow, and can close."], "caution": "Some of these results are doubtful; see the notes after them.", "values": {"host_band_gap_eV": 2.03, "stable_charges": null, "transition_levels": [{"charges": "+1/0", "above_valence_band_eV": null, "below_conduction_band_eV": null}, {"charges": "0/-1", "above_valence_band_eV": 1.7, "below_conduction_band_eV": 0.33}], "formation_energy_with_fermi_level_at_valence_band_top_eV": {"+1": null, "0": 1.72, "-1": 3.42}, "formation_energy_with_fermi_level_in_mid_gap_eV": 1.72, "growth_for_these_energies": {"favours_the_defect": "most", "chemical_potentials_from_elements_at_0_K_eV": {"H": -0.8}, "in_equilibrium_with": ["the phases into which the crystal would decompose, in its place", "elemental Cu", "solid H₂O from the Materials Project"]}, "unpaired_electrons": {"+1": 0, "0": 1, "-1": 0}}, "structure": {"origin_choice": 2, "cell": {"a": 4.246}, "sites": [["Cu", "4b", 0, 0, 0], ["O", "2a", 0.25, 0.25, 0.25]], "relaxed_in": "r²SCAN", "starting_structure": "a measured one from the Crystallography Open Database"}, "ground_state": {"method": "r²SCAN", "program": "our DFT code", "energy_above_hull_meV_per_atom": 27, "magnetic_order": "none"}, "notes_on_the_results": {"notes": ["Charges from +1 to −1 were calculated, in a supercell of 54 atoms whose images lie 9.5 Å apart. There, at one mean-value k-point, away from Γ, VASP relaxed 13 defect structures with PBEsol, and then, with r²SCAN, the best at each charge that the defect held. A relaxation stops, often at its first step in the second functional, once it is predicted to gain under 4 meV more in the first or 8 meV in the second, and that gain is counted. One that runs out of steps may have up to 50 meV left. The size correction (after Kumagai and Oba) uses a static permittivity of 9.2.", "Aligned by the mean electrostatic potential, HSE06's valence-band top lies 0.85 eV below r²SCAN's, and its conduction-band bottom 0.39 eV above r²SCAN's, whose gap is 0.79 eV with the supercell's settings. Unless it is said below, a deep level stays put while those edges move, so its depth changes by that edge's shift.", "With r²SCAN, VASP also relaxed the states that are stable or nearly so in a larger supercell, of 120 atoms whose images lie 12.7 Å apart, and corrected them likewise. That changed their energies by +0.04 eV at +1, +0.02 eV at 0 and +0.02 eV at −1. The results include those changes, while the structures, the relaxation that follows a capture and any other state's energy are the first cell's. Counting from the valence-band top, the first cell alone gave (+1/0) at 0.93 eV; (0/−1) at 1.70 eV. Not all of that is settled.", "At a charge of +1, it has 4 Cu at 1.78 to 1.81 Å. At a charge of 0, with one unpaired electron and 69% of the atoms' spin on four Cu and one H, it has 4 Cu at 1.80 to 1.85 Å. At a charge of −1, it has 3 Cu at 1.55 to 1.89 Å, and one Cu atom has moved 0.8 Å towards it.", "These energies put the crystal 27 meV per atom above its competing phases of other formulas, which is within the functional's error, so it is taken as level with them, which narrows the chemical potentials' range or fixes them.", "The following capture's numbers are only for information, and aren't settled, since the energy of one of its two charges isn't. At a charge of +1 the defect can capture an electron from the conduction-band bottom, which frees 1.13 eV. The atoms then move, and give 0.09 eV to phonons, so the emission peaks at 1.04 eV. Of that relaxation, 0.02 eV is the correction for the cell's size, mostly for the ions' polarisation beyond it. The motion and its forces are only those within the cell. They relax too little within the cell for the phonons' energy to be told from noise, but by a classical estimate the band is 0.16 eV wide at half its height at 300 K. As it came, that energy is 43 meV, for a Huang–Rhys factor of 2.2, which is only for information. The two states' parabolas cross 2.9 eV up, which is the classical barrier to capture without light. Any error in HSE06's gap passes into these energies. The atoms' path between the two charges isn't known, so the phonons' energy, the Huang–Rhys factor and the barrier can't be trusted. With so little relaxation the barrier can't be told from noise either. In our tests in GaN, this method's emission peaks were 0.15 to 0.9 eV too low.", "This method gives each carrier all of its band edge's move from r²SCAN to HSE06, or none of it, though a carrier may really take a part. Carriers that several atoms near the defect share, or that spread widely only in the larger supercell, are given none, which may leave the calculated state too low at a charge of +1. So the energy at a charge of +1 turns on that, and isn't settled. That leaves the list of stable charges and the level (+1/0) unsettled.", "These numbers aren't settled, and are only for information. The charges that came out stable are +1, 0 and −1. With the Fermi level at the valence-band top, the formation energy came out at 0.81 eV at a charge of +1. Counted from the valence-band top, the runs put the level (+1/0) at 0.90 eV.", "The level (0/−1) lies inside r²SCAN's own conduction band, and would leave the gap if it moved with that edge to HSE06's. Only the nearest neighbours are listed, so longer bonds may be left out."]}, "run_times": {"this_property": ["Our DFT code, r²SCAN single point (6 atoms, 108 k-points): 4 s on 4 vCPUs (AMD EPYC).", "Our DFT code, HSE06 single point (6 atoms, 256 k-points): 11 s on 16 vCPUs (AMD EPYC).", "Our DFT code, r²SCAN single point with band energies (6 atoms, 256 k-points, bands at 4 k-points): 6 s on 4 vCPUs (AMD EPYC).", "Our DFT code, r²SCAN DFPT Γ-point phonons, permittivity and Born charges with their ground state (6 atoms, 500 k-points, 500-point k-mesh for the density and further k-points of its own for the field's response): 13 s on 16 vCPUs (AMD EPYC).", "pydefect, finite-size charge corrections, 15 runs: 2 to 3 s each on 4 vCPUs, summing to 31 s.", "Its runs, timed or not, include those on the perfect crystal, and any on an element, but not those behind its hull of competing phases."]}}